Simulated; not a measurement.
{"formula": "TcI2Cl2", "space_group": "Immm", "property": "magnetic ordering temperature, exchange couplings and magnons", "method": {"name": "r²SCAN+rVV10 fit to collinear orders' energies, with a classical Monte Carlo", "program": "The DFT code and UppASD 6.0.2", "known_error": "On insulators in our tests, it came within a quarter of the measured ordering temperature for 8 of 17, and was mostly too high."}, "notes": ["The couplings are from the energies of collinear orders, with the relaxed crystal held. 12 runs were made, in cells of up to 20 atoms. The k-meshes have 32 to 64 points.", "The magnons are from linear spin-wave theory without anisotropy.", "The Curie–Weiss temperature is much rougher than an ordering temperature, and can have the wrong sign where couplings compete.", "A coupling's neighbours are the number of such pairs that an atom of its first site has, on average.", "With the same couplings, quantum spins S would have mean-field and Curie–Weiss temperatures (S + 1)/S times as large as these classical ones.", "The values leave out spin–orbit coupling.", "The remaining notes are on the crystal's structure and ground state.", "Without a U, the gap in r²SCAN+rVV10 of a compound with moments on an open d shell can be several times too narrow.", "r²SCAN+rVV10 can choose the wrong magnetic order, or give one to a crystal that really has none."], "structure": {"cell": {"a": 7.388, "b": 8.098, "c": 9.371}, "sites": [["Tc", "4e", 0.2144, 0, 0], ["I", "4i", 0, 0, 0.2311], ["I", "4j", 0.5, 0, 0.1923], ["Cl", "8n", 0.226, 0.2869, 0]], "relaxed_in": "r²SCAN+rVV10", "starting_structure": "a calculated one from the Alexandria database"}, "values": {"neel_temperature_K": 48, "mean_field_temperature_K": 459, "curie_weiss_temperature_K": -508, "model_keeps_the_order": true, "magnon_bandwidth_meV": 58, "fastest_magnon_speed_km_per_s": 30, "slowest_magnon_speed_km_per_s": 14, "mean_spins_with_what_they_induce_μB": {"Tc": 2.0}, "chief_couplings": [{"pair": "Tc–Tc", "distance_Å": 3.17, "neighbours": 1, "spins": "opposed", "J_meV": -109.0}, {"pair": "Tc–Tc", "distance_Å": 4.22, "neighbours": 1, "spins": "opposed", "J_meV": -5.7}, {"pair": "Tc–Tc", "distance_Å": 6.22, "neighbours": 4, "spins": "opposed", "J_meV": -2.6}, {"pair": "Tc–Tc", "distance_Å": 7.21, "neighbours": 8, "spins": "parallel", "J_meV": -0.8}]}, "ground_state": {"method": "r²SCAN+rVV10", "program": "dft", "energy_above_hull_meV_per_atom": 11, "magnetic_order": "antiferromagnetic"}, "notes_on_the_results": {"notes": ["They are fitted to E = −Σ J e·e over pairs of unit vectors, so a positive J favours parallel spins. There are 5 couplings, out to 7.4 Å, which take in those of longer bonds. Of the couplings, 1 is too small to tell from none, and taken as none. The fit misses the energies by 1.2 meV per spin, where those energies span 130 meV per spin.", "All of one atom's couplings add up to: Tc +119 meV. In such a sum each counts as positive where it favours this order. In the model, parallel spins lie 125 meV per spin above this order, with the structure held.", "In the model this order is stable against every small turn, so no spiral, canting or other order lies lower."]}, "run_times": {"this_property": ["r²SCAN+rVV10 single point, 2 runs (10 atoms, 4×4×4 k-mesh, spin-polarised): 10 to 14 s each on 4 vCPUs (AMD EPYC).", "r²SCAN+rVV10 single point, 10 runs (20 atoms, spin-polarised): from 6 s (36 k-points) to 11 s (32 k-points) on 16 vCPUs (AMD EPYC), summing to 75 s.", "UppASD, classical Heisenberg Monte Carlo temperature scan with the model's ground state and spin waves (2 spins and 14 couplings per cell, supercells of some thousands of spins): 17 s on 16 vCPUs (AMD EPYC).", "Together these used 26 vCPU-minutes."]}}